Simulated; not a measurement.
{"formula": "Cs2NaBiCl6", "space_group": "Fm-3m", "property": "relaxed structure and ground state", "method": {"name": "revPBE+D3", "program": "dft", "in_general": "The crystal is relaxed with density functional theory in a plane-wave PAW code, using revPBE+D3, with spin. That is revPBE, a GGA functional, with the D3(BJ) correction for dispersion forces. DFT starts from a learned potential's guess (PET-MAD or PET-OMat) where that lies near the starting structure, and from the starting structure too where the guess goes far. A few collinear magnetic orders are tried wherever a moment survives, and the relaxation keeps the starting symmetry unless such an order lowers it. All this is at 0 K, for perfectly ordered crystals, without zero-point energy, spin–orbit coupling or a Hubbard U.", "caveats": ["Spin–orbit coupling, which is left out, may narrow this gap. In our tests on 266 insulators with bismuth, pooled over methods from PBE and r²SCAN to hybrids and G₀W₀, it took 0.45 eV off the gap in the median, and up to 1.7."]}, "values": {"volume_Å3_per_atom": 32.89, "density_g_per_cm3": 3.59, "formation_energy_eV_per_atom": -1.792, "band_gap_eV": 3.82, "least_direct_gap_eV": 3.97, "magnetic_order": "none"}, "structure": {"cell": {"a": 10.958}, "sites": [["Cs", "8c", 0.25, 0.25, 0.25], ["Na", "4a", 0, 0, 0], ["Bi", "4b", 0.5, 0.5, 0.5], ["Cl", "24e", 0.2522, 0, 0]], "relaxed_in": "revPBE+D3", "starting_structure": "a measured one from the Crystallography Open Database", "before_relaxation": {"space_group": "Fm-3m", "cell": {"a": 10.843}, "sites": [["Cs", "8c", 0.25, 0.25, 0.25], ["Na", "4a", 0, 0, 0], ["Bi", "4b", 0.5, 0.5, 0.5], ["Cl", "24e", 0.2523, 0, 0]]}}, "measured": ["Measured at 298 K: a = 10.843 Å (Majher et al., Chemistry of Materials, 2019; COD 4002957). The relaxed volume is 3.2% larger. In the measured cell, the relaxed fractional coordinates put every atom within 0.01 Å of its measured place."], "notes_on_the_results": {"notes": ["Relaxed Cs₂NaBiCl₆: space group Fm-3m, 10 atoms in the primitive cell, 32.89 Å³ per atom, 3.59 g/cm³", "Neighbours: Cs has 12 Cl at 3.87 Å [CsCl₁₂ cuboctahedron]. Na has 6 Cl at 2.76 Å [NaCl₆ octahedron]. Bi has 6 Cl at 2.72 Å [BiCl₆ octahedron]. Cl has 1 Bi at 2.72 Å, 1 Na at 2.76 Å and 4 Cs at 3.87 Å.", "Formation energy: −1.792 eV per atom, from bcc Cs (space group Im-3m), bcc Na (space group Im-3m), rhombohedral Bi (space group R-3m) and Cl₂ molecules.", "Magnetism: no moments survive from a start with parallel spins.", "Band gap (revPBE+D3): 3.82 eV, indirect, from W to L. The least direct gap is 3.97 eV, at L. Spin–orbit coupling, which is left out, may narrow this gap. In our tests on 266 insulators with bismuth, pooled over methods from PBE and r²SCAN to hybrids and G₀W₀, it took 0.45 eV off the gap in the median, and up to 1.7."]}, "run_times": {"this_calculation": ["revPBE+D3 single point, 2 runs (10 atoms): 4 s (5×5×5 k-mesh) and 7 s (3×3×3 k-mesh, spin-polarised) on 4 vCPUs (AMD EPYC).", "revPBE+D3 relaxation (10 atoms, 3×3×3 k-mesh, 4 steps): 6 s on 4 vCPUs (AMD EPYC).", "revPBE+D3 single point with band energies, 2 runs (10 atoms, 3×3×3 k-mesh): 5 s (bands at 13 k-points) and 6 s (bands at 22 k-points) on 4 vCPUs (AMD EPYC).", "s-dftd3, D3 dispersion energies at several volumes (10 atoms): 1 s on 4 vCPUs (Intel Xeon).", "Together these used 1.9 vCPU-minutes."]}}